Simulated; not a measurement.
{"formula": "HfAl2Si", "space_group": "Cmcm", "property": "optical response and colour of a metal", "method": {"name": "r²SCAN", "program": "dft", "known_error": "In our tests on 21 metals, its reflectance near 633 nm missed the measured one by 4 percentage points in the median, but by 19 to 28 in copper, TiN and AuAl₂, and in an earlier test by 38 in VN."}, "notes": ["The spectrum is that of independent particles, without local fields or spin–orbit coupling. The free electrons' damping isn't calculated, but taken as 0.1 eV. The transitions between bands are smeared by 0.1 eV, and their lifetimes, which would smooth peaks and dips, are left out.", "A reflectance is a flat surface's at normal incidence, and the colour is that of its mirror reflection in daylight. They and ε are means over polarisations. The film is free-standing and has that mean ε, and the sunlight is AM1.5G. The sphere is far smaller than the wavelength, and a value for a range is a mean over photon energy.", "The lowest plasmon is taken as the first energy at which ε₁ rises through zero with an ε₂ under 2, or under 5 if that zero is sharp. The strongest peak of energy loss can lie far higher. Over 8 eV ε₁ often grazes zero, so the plasmon can be many eV wide, and another zero could have counted. Its energy hasn't been tested against measurement."], "structure": {"cell": {"a": 3.747, "b": 9.376, "c": 7.433}, "sites": [["Hf", "4c", 0, 0.0584, 0.25], ["Al", "8f", 0, 0.3661, 0.0526], ["Si", "4c", 0, 0.7665, 0.25]], "relaxed_in": "r²SCAN", "starting_structure": "a calculated one from the Alexandria database"}, "values": {"unscreened_plasma_energy_of_free_electrons_eV": 4.44, "least_unscreened_plasma_energy_over_polarisations_eV": 3.4, "polarisation_of_plasmon_and_onset": "along c", "lowest_plasmon_eV": 17.4, "interband_onset_eV": null, "reflectance_percent": {"450 nm": 61, "550 nm": 63, "633 nm": 64, "650 nm": 64}, "permittivity_at_633_nm": {"ε1": -0.12, "ε2": 39}, "interband_ε2": {"0.5 eV": 16, "0.75 eV": 23, "1 eV": 36, "1.25 eV": 41, "1.5 eV": 48, "2 eV": 37, "3 eV": 23, "5 eV": 11}, "plasmonic_quality_−ε1/ε2_at_633_nm": 0.0, "colour_CIELAB": {"L*": 83, "a*": 0, "b*": 2, "C*": 2}, "sunlight_absorbed_by_an_opaque_piece_percent": 38, "daylight_through_a_10_nm_film_percent": 12, "width_of_hyperbolic_range_eV": 0.0, "absorption_of_a_small_sphere_in_water_um2_per_um3": {"400 to 700 nm": 8.9, "700 to 1350 nm": 2.5}, "mean_interband_ε2_from_800_to_2500_nm": 34}, "ground_state": {"method": "r²SCAN", "program": "dft", "energy_above_hull_meV_per_atom": 85, "magnetic_order": "none"}, "notes_on_the_results": {"notes": ["The free electrons' plasma energy is 4.44 eV (4.2 along a, 3.4 along b and 5.5 along c). The plasmon is given for light polarised along c, where the crystal conducts best. That polarisation's ε₁ first rises through zero at 0.71 eV, but with an ε₂ of 33 that is too damped to count as a plasmon. The lowest zero that is sharp, or has little loss, is the plasmon at 17.40 eV.", "Up to 8 eV, the mean ε₂ of the transitions between bands has a local peak of 48 at 1.5 eV. For light polarised along c, the ε₂ of the transitions between bands is already over 1 at 0.3 eV, the lowest energy that is looked at, so no onset is given. A clear window, in which it stays under 1 just above the plasmon, is looked for only where the plasmon lies under 5 eV.", "At 633 nm, by axis, ε is 3.3 + 35i along a, −1.5 + 43i along b and −2.1 + 39i along c. Depending on the polarisation, it reflects 61% along a, 66% along b and 65% along c, a contrast of 5 points.", "The absorption of a small sphere of it in water has no strong, clear peak between 0.5 and 5 eV, but rises to 44 μm² per μm³ by 5 eV. The sphere's plasmon needs ε₁ near −3.5 and a small ε₂.", "From 2.77 eV to 3.69 eV, ε₁ is negative for one polarisation and positive for another, and that is the widest of several such stretches. But to count as hyperbolic it has to be larger in size than ε₂ in both, and no such range is 0.05 eV wide. Within that stretch it comes nearest at 2.92 eV, where ε is 3.1 + 20i along a, −5.1 + 24i along b and −11 + 26i along c."]}, "run_times": {"this_property": ["r²SCAN single point with independent-particle optics (8 atoms, 480 k-points, 240-point k-mesh for the optics, 87 bands, k·p interpolation between the k-points): 76 s on 4 vCPUs (AMD EPYC)."]}}